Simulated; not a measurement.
{"formula": "Pt5Cu", "space_group": "Cmmm", "property": "electric field gradients and quadrupole couplings", "method": {"name": "r²SCAN", "program": "dft", "known_error": "In our tests on 74 crystals, 83 quadrupole couplings of various elements lay typically 10% from the measured ones, and within 25% four times in five, though small ones can be far off."}, "notes": ["Spin–orbit coupling is left out, which can move the gradients at and beside Pt. In our tests it moved some heavy elements' by next to nothing, and Bi's in Bi₂Se₃ by over half."], "caution": "Some of these results are doubtful; see the notes after them.", "structure": {"cell": {"a": 3.885, "b": 11.701, "c": 3.883}, "sites": [["Pt", "2a", 0, 0, 0], ["Pt", "4i", 0, 0.3342, 0], ["Pt", "4j", 0, 0.1603, 0.5], ["Cu", "2c", 0.5, 0, 0.5]], "relaxed_in": "r²SCAN", "starting_structure": "a calculated one from the Alexandria database"}, "values": {"sites": null}, "ground_state": {"method": "r²SCAN", "program": "dft", "energy_above_hull_meV_per_atom": 6, "magnetic_order": "none"}, "notes_on_the_results": {"notes": ["The gradients are for atoms at rest. Vzz is the tensor's principal value of largest size, in 10²¹ V/m², and η its asymmetry. A site's number counts its element's sites in the structure's order. None is given as a value, since a gradient at Pt didn't settle.", "The gradient at Pt1 didn't settle, since its Vzz of about +0.70 changes by 0.19 on a coarser mesh of k-points.", "At Pt2, Vzz = −1.15 along a and η = 0.14. A coarser mesh of k-points changes it by 14%.", "The gradient at Pt3 didn't settle, since its Vzz of about +0.63 changes by 0.24 on a coarser mesh of k-points.", "By Löwdin's projections, Pt2's d orbitals hold 8.97 electrons, and dxy + dx²−y² − (dxz + dyz)/2 − dz² is +0.08, with z along the axis of Vzz. These counts move charge from anions to cations, so they compare only between sites with like neighbours, and to about 0.03 electron. A positive imbalance makes Vzz more positive, but uneven p orbitals, which aren't counted, often outweigh it.", "Vzz at other sites: Cu +0.63.", "At another element's site that isn't called unsure, a coarser mesh of k-points may change the gradient by up to a quarter, or by 0.04 × 10²¹ V/m² where it is small."]}, "run_times": {"this_property": ["r²SCAN single point with electric field gradients (6 atoms, 4,500 k-points, 800 eV cutoff): 43 s on 16 vCPUs (AMD EPYC).", "r²SCAN single point with electric field gradients (6 atoms, 2,112 k-points, 800 eV cutoff): 61 s on 4 vCPUs (AMD EPYC).", "r²SCAN single point (6 atoms, 972 k-points): 22 s on 4 vCPUs (AMD EPYC).", "Together these used 17 vCPU-minutes."]}}